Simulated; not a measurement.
{"subject": "Diffusion of one Pb adatom on monolayer 1T-SnS₂", "series": ["Adatoms on monolayer 1T-SnS₂, in which the adatom changes", "Pb adatoms on free-standing monolayers, in which the monolayer changes"], "substrate": "The cell has Sn₁₆S₃₂ and one adatom, in 14.62 × 14.62 Å at 60°, and is 18.4 Å high. The sheet is free-standing, with no atom held, and its unstrained r²SCAN+rVV10 lattice constant is 3.655 Å. The clean slab was relaxed in each semilocal method, also from one random shake, which found nothing lower by over 0.02 eV.", "method": {"r²SCAN+rVV10": "Plane-wave PAW in the DFT code, with a cutoff of 450 eV (the middle of a smooth one), 2 × 2 k-points centred on Γ, Gaussian smearing of 0.01 eV extrapolated to zero, and a dipole correction. Spin is collinear, with a free moment. Each site and saddle is converged to 0.03 eV/Å on DFT's own forces, and each saddle's DFT curvature along its path is negative or nearly zero, unless a doubt says otherwise. Forces had an SCF tolerance of 1e-6 eV an atom, which is looser than the default. Each energy had the default, and the program's search for lower electronic states.", "rev-vdW-DF2": "Converged in the same way at its own lattice constant (+0.8%), with a cutoff of 420 eV. r²SCAN+rVV10's points didn't give its barriers, so it had a search of its own, from those paths.", "PBEsol": "Converged in the same way at its own lattice constant (-0.3%), with a cutoff of 420 eV. r²SCAN+rVV10's points didn't give its barriers, so it had a search of its own, from those paths.", "HSE06+D3(BJ)": "Single points on r²SCAN+rVV10's structures, at 420 eV, with the search for lower electronic states. D3 has its published weights, under which its coefficients can jump along a path, so the barriers are HSE06's without it. Only each route's highest saddle was repeated.", "search": "The learned potential PET-MAD-S v1.6.0 and then PET-OMat-S v1.0.0, corrected to this case's 26 r²SCAN+rVV10 points, proposed the structures. From 8 unlike places it found 2 sites and traced 1 path between sites. Exchange with the surface's atoms isn't covered. Every energy here is DFT's, but which sites a saddle joins, and the stability of each point in other directions, rest on that corrected potential.", "left_out": "The energies have no zero-point or thermal part, and no spin–orbit coupling. The cell is neutral, and the surface has no defects but those named."}, "known_errors": ["Against 87 measured barriers on flat faces, mostly of metals, r²SCAN+rVV10's median error is 26% (0.08 eV), more often too high than too low, which misses our mark of 20%. Between cases that share an adatom or a substrate and differ by over 0.1 eV, it has the right order in 169 of 186 pairs, with a mean error of 47% of the mean difference. The measurements have errors too, and those of different laboratories sometimes differ severalfold. Only 9 of them aren't on metals (Ge(001), Si(001), TiO2(110), graphene), and there the median error is 31% (0.09 eV), or 26% in PBEsol.", "Against 26 measured adsorption energies of metal atoms, nearly all on metals, r²SCAN+rVV10's median error is 26% (0.53 eV; always guessing the measured median gives 15%), and it binds too strongly in 21. That misses our mark of 10%.", "A harder search from other starts, begun on another potential, was made for 10 random cases of this sort. It changed 1 of 8 barriers by over 0.03 eV (+0.03 eV), and 1 more had a value in only one of the searches. Rearranged structures are only met by chance, and it met one over 0.1 eV below the usual search's lowest in none of those cases. In one its lowest site was 0.4 eV (15%) higher.", "In 5 random cases on sheets, a wider cell changed barriers by a mean of 0.01 eV (2% of their mean size) and at most 0.02 eV, and adsorption energies by a mean of 0.03 eV (1% of their mean size) and at most 0.08 eV. In 1 case the larger cell gave no barrier."], "meanings": "An adsorption energy is from the clean slab and the free atom, and is negative where the atom binds. A barrier for hopping is the highest saddle on the lowest route that was found from the adatom's lowest site to a copy of it, less that site's energy. A structure counts as rearranged, and not as a site, if an atom of the slab has left its place, or if the adatom lies over 2 Å below where it would touch the slab from above (by covalent radii).", "doubts": ["Some of these results are doubtful; see the notes after them."], "energies_eV": {"barrier for hopping, in the easiest direction": {"r²SCAN+rVV10": 0.273, "rev-vdW-DF2": 0.297, "PBEsol": 0.319, "HSE06": 0.543}, "adsorption energy": {"r²SCAN+rVV10": -2.257, "rev-vdW-DF2": -2.785, "PBEsol": -2.81, "HSE06+D3(BJ)": -2.528}}, "agreement_between_methods": ["The barrier for hopping spans 0.270 eV among these 4 methods, or 75% of their mean size.", "The adsorption energy spans 0.553 eV among these 4 methods, or 21% of their mean size.", "They agree on the sign of each energy that more than one of them gives."], "rates_per_second": {"about": "At 25, 100, 250 and 400 °C, for crossing one copy of that saddle from the site that its barrier counts from, by transition-state theory with no tunnelling or recrossing. Every method takes r²SCAN+rVV10's prefactors, which treat the adatom alone, on a held slab, as a quantum harmonic oscillator. The prefactors haven't been checked against measurements, and an error of 0.1 eV in a barrier changes a rate 49-fold at 25 °C and 5.6-fold at 400 °C.", "hopping, in the easiest direction": {"prefactor": "2.7e12, 2.7e12, 2.7e12, 2.7e12 (from vibrations of 2.3, 2.3 and 2.8 THz at the site, and 2.0 and 2.8 THz across the saddle)", "r²SCAN+rVV10": "6.5e7, 5.5e8, 6.3e9, 2.4e10", "rev-vdW-DF2": "2.6e7, 2.6e8, 3.7e9, 1.6e10", "PBEsol": "1.1e7, 1.3e8, 2.3e9, 1.1e10", "HSE06": "1.8e3, 1.2e5, 1.6e7, 2.3e8", "fastest_over_slowest": "3.7e4, 4.4e3, 4.0e2, 1.1e2"}}, "routes_in_r²SCAN+rVV10": {"barrier for hopping, in the easiest direction": "Routes of this height span the whole plane. On the corrected potential one of them has 2 moves, of 2.2 and 2.2 Å, and advances by (1.8, -3.2) Å."}, "sites_and_saddles_in_r²SCAN+rVV10": {"lowest site": {"place": "the site above Sn", "nearest_neighbours_A": "3 S at 2.78, 1 Sn at 3.00", "height_over_the_clean_slab's_outermost_atom_A": 1.24, "most_displaced_atom_of_the_slab": "S, by 0.52 Å", "adatom's_Bader_charge_e": 0.97, "adatom's_Hirshfeld_moment_muB": 0.0, "highest_filled_and_lowest_empty_level_at_the_sampled_k_points_from_the_vacuum_eV": {"r²SCAN+rVV10": [-5.55, -4.75], "HSE06+D3(BJ)": [-5.73, -4.52]}, "atoms_around_the_adatom_A": "Pb 0.00 0.00 0.00; S 2.24 1.29 -1.02; S 0.00 -2.58 -1.02; S -2.24 1.29 -1.02; Sn 0.00 0.00 -3.00; S 3.66 -2.11 -1.22; S -3.66 -2.11 -1.22; S 0.00 4.23 -1.22"}, "saddle of the hop": {"energy_over_the_lowest_site_eV": 0.273, "place": "0.7 Å from the site above Sn", "nearest_neighbours_A": "2 S at 2.66", "height_over_the_clean_slab's_outermost_atom_A": 1.88, "most_displaced_atom_of_the_slab": "Sn, by 0.25 Å", "adatom's_Bader_charge_e": 0.88, "adatom's_Hirshfeld_moment_muB": 0.35, "cell's_moment_muB": 1.0, "adatom's_rough_share_of_the_motion_along_the_path": 0.93, "atoms_around_the_adatom_A": "Pb 0.00 0.00 0.00; S -1.81 0.37 -1.91; S 1.81 0.37 -1.91; S 0.00 -2.69 -1.91; Sn 0.00 -0.70 -3.59; S 0.00 3.54 -1.85"}, "other site 1": {"energy_over_the_lowest_site_eV": 0.022, "place": "the site above a chalcogen of the lower plane", "nearest_neighbours_A": "3 S at 2.70", "height_over_the_clean_slab's_outermost_atom_A": 1.75, "most_displaced_atom_of_the_slab": "Sn, by 0.11 Å", "adatom's_Bader_charge_e": 1.01, "adatom's_Hirshfeld_moment_muB": 0.07, "cell's_moment_muB": 0.5, "atoms_around_the_adatom_A": "Pb 0.00 0.00 0.00; S 1.80 -1.04 -1.71; S 0.00 2.08 -1.71; S -1.81 -1.04 -1.71; Sn 1.86 1.07 -3.28; Sn 0.00 -2.15 -3.28; Sn -1.86 1.07 -3.28"}}, "in_the_other_searches": {"rev-vdW-DF2": {"lowest site": {"place": "the site above a chalcogen of the lower plane", "nearest_neighbours_A": "3 S at 2.72", "size_of_the_adatom's_moment_muB": 0.05}, "saddle of the easiest hop": {"place": "1.0 Å from the site above Sn", "nearest_neighbours_A": "2 S at 2.64", "size_of_the_adatom's_moment_muB": 0.0}}, "PBEsol": {"lowest site": {"place": "the site above a chalcogen of the lower plane", "nearest_neighbours_A": "3 S at 2.68", "size_of_the_adatom's_moment_muB": 0.05}, "saddle of the easiest hop": {"place": "1.0 Å from the site above Sn", "nearest_neighbours_A": "2 S at 2.61", "size_of_the_adatom's_moment_muB": 0.0}}}, "clean_surface": {"band_edges_on_a_Γ_centred_3x3_mesh_from_the_vacuum_eV": {"r²SCAN+rVV10": [-7.12, -5.16], "HSE06+D3(BJ)": [-7.41, -4.94]}, "the_same_at_the_k_points_of_the_adatom's_runs,_which_can_miss_the_edges": {"r²SCAN+rVV10": [-7.12, -5.16], "HSE06+D3(BJ)": [-7.41, -4.94]}}, "free_atom": {"moment_muB": {"r²SCAN+rVV10": 2.0, "rev-vdW-DF2": 2.0, "PBEsol": 2.0, "HSE06+D3(BJ)": 2.0}, "has_fractional_occupations_in": ["rev-vdW-DF2", "PBEsol"]}, "notes_on_the_results": {"doubts": ["In r²SCAN+rVV10 the saddle of the hop and other site 1 have partly filled or nearly touching levels, so the energy and moment there may depend on the cell and the k-mesh, and no polaron was sought.", "In HSE06+D3(BJ) the saddle of the hop has partly filled or nearly touching levels, so the energy and moment there may depend on the cell and the k-mesh, and no polaron was sought."]}, "run_times": ["r²SCAN+rVV10 scan of a sheet's lattice constant in the DFT code (3 atoms): 14 s on 8 vCPUs (AMD EPYC).", "r²SCAN+rVV10 relaxation of a clean slab (48 atoms): 58 s on 16 vCPUs (AMD EPYC).", "search for sites and paths on the learned potential PET-MAD-S v1.6.0 (49 atoms): 59 s on 8 vCPUs (Intel Xeon).", "r²SCAN+rVV10 single points that steer the search in the DFT code, 5 runs (49 atoms): 11 to 21 s each on one H100.", "search for sites and paths on the learned potential PET-OMat-S v1.0.0, corrected to the DFT points so far, 8 runs (49 atoms): 57 to 139 s each on 8 vCPUs (AMD EPYC, Intel Xeon).", "r²SCAN+rVV10 points that settle a minimum, and its search for lower states, in the DFT code, 2 runs (49 atoms): 30 to 57 s each on one H100.", "r²SCAN+rVV10 points that settle a saddle, and its search for lower states, in the DFT code (49 atoms): 57 s on one H100.", "r²SCAN+rVV10 single point of a clean slab, with the search for lower states, in the DFT code (48 atoms): 44 s on 16 vCPUs (AMD EPYC).", "r²SCAN+rVV10 states of a free atom in the DFT code (1 atoms): 122 s on 8 vCPUs (AMD EPYC).", "r²SCAN+rVV10 single point of a clean slab, for its band edges, in the DFT code (48 atoms): 8 s on one H200.", "r²SCAN+rVV10 single points for the adatom's vibrations in the DFT code, 2 runs (49 atoms): 15 to 22 s each on one H100.", "rev-vdW-DF2 scan of a sheet's lattice constant in the DFT code (3 atoms): 21 s on 8 vCPUs (AMD EPYC).", "rev-vdW-DF2 relaxation of a clean slab, 2 runs (48 atoms): 14 to 67 s each on 16 vCPUs (AMD EPYC).", "rev-vdW-DF2 single point of a clean slab, with the search for lower states, in the DFT code (48 atoms): 38 s on 16 vCPUs (AMD EPYC).", "rev-vdW-DF2 states of a free atom in the DFT code (1 atoms): 44 s on 8 vCPUs (AMD EPYC).", "rev-vdW-DF2 points that settle a saddle, and its search for lower states, in the DFT code (49 atoms): 42 s on one H100.", "rev-vdW-DF2 points that settle a minimum, and its search for lower states, in the DFT code, 3 runs (49 atoms): 25 to 44 s each on one H100.", "rev-vdW-DF2 single points that steer the search in the DFT code, 2 runs (49 atoms): 14 to 15 s each on one H100.", "PBEsol scan of a sheet's lattice constant in the DFT code (3 atoms): 15 s on 8 vCPUs (AMD EPYC).", "PBEsol relaxation of a clean slab, 2 runs (48 atoms): 8 to 37 s each on 16 vCPUs (AMD EPYC).", "PBEsol single point of a clean slab, with the search for lower states, in the DFT code (48 atoms): 32 s on 16 vCPUs (AMD EPYC).", "PBEsol states of a free atom in the DFT code (1 atoms): 67 s on 8 vCPUs (AMD EPYC).", "PBEsol points that settle a saddle, and its search for lower states, in the DFT code (49 atoms): 39 s on one H100.", "PBEsol points that settle a minimum, and its search for lower states, in the DFT code, 3 runs (49 atoms): 21 to 31 s each on one H100.", "PBEsol single points that steer the search in the DFT code, 3 runs (49 atoms): 10 to 17 s each on one H100.", "HSE06+D3(BJ) single point of a clean slab, with the search for lower states, in the DFT code (48 atoms): 22 s on one H200.", "HSE06+D3(BJ) states of a free atom in the DFT code (1 atoms): 391 s on 8 vCPUs (Intel Xeon).", "HSE06+D3(BJ) single point of a clean slab, for its band edges, in the DFT code (48 atoms): 8 s on one H200.", "HSE06+D3(BJ) single points, with the search for lower states, in the DFT code (49 atoms): 41 s on one H100."]}